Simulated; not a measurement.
{"reaction": "[WOF₃(OH)(H₂O)]⁻ + e⁻ ⇌ [WF₃(OH)₃]²⁻", "what": "Reduction of W(V) with 3 × fluoride, at a net charge of −1, to W(IV), with no proton", "ligand": {"name": "fluoride", "as_a_neutral_molecule": "HF", "SMILES_without_its_movable_protons,_and_with_its_donors_numbered": "[F-:1]"}, "about": "An equilibrium in water at 25 °C and infinite dilution, of the sort that decides what wet etches, cleans and polishes dissolve and keep in solution. A complex here has one central atom, and is given in its lowest form found, with whatever number of bound waters that has. Ions and ligands are crossed to fill series, so many of these species would really precipitate, polymerise or react further, or form too slowly to be seen, and none of that is considered.", "series": ["Reduction of M(V) with 3 × fluoride, at a net charge of −1, to M(IV), with no proton", "Reduction of W(V) with 3 × L, at a net charge of −1, to W(IV), with no proton", "Reduction of W(V) with n × fluoride, at a net charge of −1, to W(IV), with no proton", "Reduction of W(V) with 3 × fluoride, at a net charge of q, to W(IV), with no proton"], "method": {"solvent": "There are two models of the water, both inside a continuum. The fuller one gives each solute 12 explicit outer waters, beyond any that are bound to its centre. The other has no outer waters. The continuum has no hydrogen bonds, and hydrates small or highly charged ions too weakly, so without outer waters a reaction that neutralises charge is often too favourable by many powers of ten.", "structures": "The learned potential OrbMol-v2, with a cheap continuum and corrections from DFT, searched the number of bound waters, the donors, the protons' places, the shape and the conformation. The lowest forms were then relaxed in B3LYP-D4 by PySCF, in C-PCM water with SMD's radii, with def2-SVP on H to F, def2-TZVP on heavier atoms (less the main groups' f functions), and diffuse functions on N, chalcogens and halogens. They were ranked by their free energy in ωB97M-V, the main method, less 8 kJ/mol for each bound water, which is our estimate of its gain from outer waters. The lowest was given outer waters, as were any close second and any likely form with one or two more bound waters, which may last only among outer ones. The lowest of those was then taken, by that method and the potential's vibrations, or by DFT's own where those were in doubt. It's used in every method. The model with no outer waters uses the form from which that cluster was begun, which needn't be its own lowest. Except under its clusters, a species is described below as it is with no outer waters.", "outer_waters": "The learned potential searched about 250 arrangements of the outer waters on that form, and B3LYP-D4 relaxed the whole of the likeliest cluster in which the solute keeps its protons and ligands. Its vibrations are from one-sided differences of DFT's forces, less the potential's estimate of their anharmonic error. A solute X has the chemical potential of X(H₂O)₁₂, less that of (H₂O)₁₂ at a twelfth of the liquid's concentration. One minimum so stands for the liquid's many arrangements. Bound waters may come off as it relaxes, which leaves more than 12 outer ones, and those further ones are subtracted at water's own chemical potential. The solute's conformation isn't searched again among the waters, so it may keep an inner hydrogen bond that they would really open. A free ligand, or an ion with only water's ligands, usually has the mean of two or three independent searches. Any CCSD(T) value with outer waters is ωB97M-V's, plus what CCSD(T) changes in the reaction without them, in which each proton is for this counted as H₃O⁺ less H₂O. There is none if a species has another form among the waters.", "free_energies": "All methods share the terms for nuclear motion: a rigid rotor with B3LYP-D4's unscaled harmonic vibrations, from differences of its forces, with Grimme's free-rotor entropy for modes under about 100 cm⁻¹. Small imaginary wavenumbers, which waters' nearly free turns often give, count as real. The terms include the spin's multiplicity and the symmetry number, which for a complex and its clusters is that of its donors on the nearest ideal polyhedron, halved if it's chiral and its ligand isn't. A linear complex has the whole molecule's, if that is larger. Other forms, conformers and orbital degeneracy aren't counted. Solutes are at 1 mol/L, and water is the pure liquid.", "stand_ins": "So it searched again, with a closed-shell element standing in for the centre, for the forms and outer waters of [WOF₃(OH)(H₂O)]⁻, and for the forms and outer waters of [WF₃(OH)₃]²⁻. DFT relaxed both results with the real element, and the second was taken if it was clearly lower or a new form.", "energies": "Final energies are single points by PySCF, in the def2-TZVPD basis with density fitting, in SMD's continuum of water at 25 °C, with SMD18's radii for Br and I and at least 2 Å for each metal. Elements past Kr have def2's scalar-relativistic core potentials, and there is no other relativity, no spin–orbit coupling and no counterpoise correction. The second continuum is C-PCM, with 1.2 times the van der Waals radii (1.32 Å for H, and at least 2.4 Å for metals) and no surface tensions. The values in a vacuum are on the same structures. There most ions with two or more negative charges don't bind their last electrons, which only the basis holds in. Open shells are unrestricted. Several fillings of the centre's open shell were tried where its levels lie close.", "water": "With outer waters, a water molecule's chemical potential is the step from (H₂O)₁₂ to (H₂O)₁₃, by the means of about 16 searches of each. Without them, it's that of one molecule in the continuum, at 55.34 mol/L.", "protons": "With outer waters, the proton's chemical potential is calculated, as the step from (H₂O)₁₂ to H⁺(H₂O)₁₂. Without them it isn't calculated: its hydration free energy is −1112.5 kJ/mol, which Tissandier and colleagues derived from measurements (as given by Kelly, Cramer and Truhlar, J. Phys. Chem. B 111, 408).", "electrons": "The electron is at the standard hydrogen electrode, with H₂ gas at 1 bar calculated in the same method.", "properties": "Charges, spins and Wiberg's bond orders are of ωB97M-V's orbitals in SMD, in intrinsic atomic orbitals that are built on the free atoms' Hartree–Fock orbitals. The frontier levels are that calculation's too, where the lowest empty one is often a diffuse state, and the dipole is about the centre of mass.", "tests": "Of 464 species that were searched again with twice the starts, 13 came out over 14 kJ/mol lower with outer waters, which is 2.5 powers of ten in a constant, and 13 as much higher. The largest fall was 25 kJ/mol. Of 925 searches of outer waters on ions that had several, 1 ended over 25 kJ/mol above their middle one, or the lower of two. Such a stray is left out, but wouldn't be noticed in a complex with a ligand, which nearly always has only one. In 189 reactions with no outer waters, ωB97M-V/def2-QZVPPD was 2.9 kJ/mol from the main method on average (4.2% of their free energies' mean size). In 189 reactions with no outer waters, ωB97M-V by Psi4 was 0.9 kJ/mol from the main method on average (1.3% of their free energies' mean size).", "runs": "The runs below include those on rival forms, whose warnings needn't apply to the forms that are used."}, "results": [{"model": "with 12 outer waters", "equation": "[WOF₃(OH)(H₂O)]⁻ + e⁻ ⇌ [WF₃(OH)₃]²⁻", "known_error": "Against 76 potentials that were measured, or follow from measured constants, ωB97M-V's values with 12 outer waters were 0.20 V off on average (34% of their mean size), with a mean error of +0.12. The other methods' average misses were: PBE0-D3(BJ) 0.19, r²SCAN-D4 0.31, CCSD(T) 0.08 (on 12). Between like-charged cases that differ only in the ion or the ligand, the 104 changes were off by 35% of their measured mean size, and 96% of the 83 of 0.2 V or more had the right sign. Within one oxidation state, the 46 changes were off by 14% of their measured mean size, and 100% of the 35 of 0.2 V or more had the right sign. The check of ωB97M-V, whose marks were 0.3 V, 50% and 85%, was passed. For the 4 with this case's charges, the mean error was +0.44. Too few have this ion or this ligand to give an error for those.", "scatter": "Independent searches of one solute's outer waters scatter by about 6 kJ/mol, which here is a standard deviation of about 0.08 in the value.", "standard potential against the hydrogen electrode, in V": {"ωB97M-V": -1.18, "PBE0-D3(BJ)": -1.2, "r²SCAN-D4": -1.4}, "agreement": "The 3 methods agree in sign, and span 0.22, or 19% of ωB97M-V's value. They share the structures and the model of the water, whose errors aren't in that spread."}, {"model": "with no outer waters", "equation": "[WOF₃(OH)(H₂O)]⁻ + e⁻ ⇌ [WF₃(OH)₃]²⁻", "known_error": "Against 76 potentials that were measured, or follow from measured constants, ωB97M-V's values with no outer waters were 0.47 V off on average (83% of their mean size), with a mean error of +0.43. The other methods' average misses were: PBE0-D3(BJ) 0.36, r²SCAN-D4 0.27, LC-ωPBE-D3(BJ) 0.44, CCSD(T) 0.29 (on 12). Between like-charged cases that differ only in the ion or the ligand, the 104 changes were off by 29% of their measured mean size, and 99% of the 83 of 0.2 V or more had the right sign. Within one oxidation state, the 46 changes were off by 18% of their measured mean size, and 100% of the 35 of 0.2 V or more had the right sign. The check of ωB97M-V, whose marks were 0.3 V, 50% and 85%, was missed. For the 4 with this case's charges, the mean error was +0.18. Too few have this ion or this ligand to give an error for those.", "standard potential against the hydrogen electrode, in V": {"ωB97M-V": -1.4, "PBE0-D3(BJ)": -1.63, "r²SCAN-D4": -1.8, "LC-ωPBE-D3(BJ)": -1.48}, "agreement": "The 4 methods agree in sign, and span 0.40, or 29% of ωB97M-V's value. They share the structures and the model of the water, whose errors aren't in that spread.", "in_another_continuum": {"ωB97M-V in C-PCM": -1.51}}], "free_energy's_parts_kJ_per_mol, with H₂ as the reductant": {"ωB97M-V energy in a vacuum": 1870.1, "ωB97M-V SMD solvation": -599.4, "the protons' cited hydration": -1112.5, "B3LYP-D4 nuclear motion, with spin and symmetry": -23.2, "total with no outer waters": 134.9, "ωB97M-V change to the model with outer waters": -21.4, "total with 12 outer waters": 113.6}, "species": [{"species": "[WOF₃(OH)(H₂O)]⁻", "spin": "doublet", "spins_tried": ["doublet"], "ωB97M-V_⟨S²⟩": 0.754, "coordination_number": 6, "shape": "distorted octahedral", "opposite_each_other": ["F and F", "F and OH", "H₂O and O"], "bonds_to_the_centre": [{"donor": "F", "B3LYP-D4_lengths_Å": [1.971, 1.974, 1.988], "ωB97M-V_bond_orders": [0.55, 0.55, 0.52]}, {"donor": "O", "B3LYP-D4_lengths_Å": [1.722], "ωB97M-V_bond_orders": [1.77]}, {"donor": "OH", "B3LYP-D4_lengths_Å": [1.97], "ωB97M-V_bond_orders": [0.71]}, {"donor": "H₂O", "B3LYP-D4_lengths_Å": [2.404], "ωB97M-V_bond_orders": [0.18]}], "ωB97M-V_charges_e": {"W": 2.0, "F, on average": -0.63, "H₂O": 0.12, "O": -0.71, "OH": -0.51}, "ωB97M-V_spin_on_the_centre": 0.93, "most_positive_proton": {"on": "O", "ωB97M-V_charge_e": 0.431, "B3LYP-D4_bond_length_Å": 0.971}, "ωB97M-V_levels_eV": {"highest filled": -7.33, "lowest empty": 0.873}, "ωB97M-V_dipole_D": 6.69, "ωB97M-V_SMD_solvation_energy_kJ_per_mol": -289.1, "B3LYP-D4_zero_point_energy_kJ_per_mol": 120.8, "symmetry_number": 1, "searched": {"relaxations by the learned potential": 352, "constitutions ranked by DFT": 13, "forms that DFT began to relax": 20}, "other_forms": [{"form": "[WOF₃(OH)]⁻", "spin": "doublet", "shape": "trigonal bipyramidal", "donors": {"F": 3, "O": 1, "OH": 1}, "free_energy_above_it_with_no_outer_waters_kJ_per_mol": {"ωB97M-V": 4.7, "PBE0-D3(BJ)": -2.3, "r²SCAN-D4": 3.8, "LC-ωPBE-D3(BJ)": 1.4}}], "B3LYP-D4_harmonic_wavenumbers_cm⁻¹": "109 132 136 152 179 189 207 213 252 254 256 372 402 498 512 532 555 590 795 954 1568 3752 3756 3829", "B3LYP-D4_atoms_Å": "W 0.000 0.000 0.000; F 0.631 0.959 1.605; F -0.155 -1.421 -1.357; F -1.079 -1.152 1.209; O 1.528 -1.629 0.889; O -1.184 1.114 -0.568; O 1.674 0.564 -0.872; H 1.293 -1.984 1.762; H 1.860 0.120 -1.715; H 2.448 -1.328 0.967", "its_clusters_with_outer_waters": [{"hydrogen_bonds_given_to_the_outer_waters": 3, "hydrogen_bonds_taken_from_them": 6, "ωB97M-V_charge_on_them_e": -0.09, "B3LYP-D4_bonds_to_the_centre_Å": {"F": [1.98, 2.009, 2.013], "O": [1.721], "OH": [1.973], "H₂O": [2.245]}, "ωB97M-V_chemical_potential_less_that_with_no_outer_waters_kJ_per_mol": -1.0}], "the_first_cluster's_B3LYP-D4_atoms_Å": "W 0.000 0.000 0.000; F 0.291 1.343 1.465; F 0.259 -1.410 -1.366; F -0.200 -1.452 1.379; O 2.118 -0.536 0.518; O -1.679 0.313 -0.208; O 0.828 1.294 -1.238; H 2.424 -0.753 1.443; H 0.740 1.147 -2.218; H 2.912 -0.295 -0.022; O 2.722 -1.623 -2.678; H 1.851 -1.571 -2.235; H 3.306 -1.051 -2.136; O 0.557 1.345 -3.924; H 1.283 0.859 -4.381; H 0.803 2.298 -3.948; O -0.041 3.896 -1.107; H 0.181 2.932 -1.094; H 0.486 4.252 -0.371; O 1.401 1.030 3.956; H 0.946 1.167 3.100; H 1.998 1.813 4.034; O 2.894 -1.043 3.019; H 3.837 -0.854 3.135; H 2.419 -0.292 3.461; O 3.014 3.278 3.811; H 2.716 3.452 2.882; H 3.950 3.038 3.734; O 1.071 4.094 -3.634; H 2.017 4.284 -3.547; H 0.718 4.135 -2.711; O 4.221 0.110 -1.059; H 5.108 0.005 -0.683; H 4.041 1.083 -1.101; O 2.505 -0.272 -5.036; H 3.358 0.160 -5.191; H 2.628 -0.791 -4.199; O 1.913 3.611 1.314; H 2.487 3.376 0.552; H 1.289 2.858 1.362; O -0.446 -1.251 4.110; H 0.151 -0.514 4.329; H -0.371 -1.328 3.136; O 3.164 2.593 -1.000; H 2.286 2.135 -1.119; H 3.235 3.207 -1.747"}, {"species": "[WF₃(OH)₃]²⁻", "spin": "triplet", "spins_tried": ["triplet", "singlet"], "ωB97M-V_⟨S²⟩": 2.006, "coordination_number": 6, "shape": "octahedral", "opposite_each_other": ["F and F", "F and OH", "OH and OH"], "bonds_to_the_centre": [{"donor": "F", "B3LYP-D4_lengths_Å": [2.041, 2.053, 2.054], "ωB97M-V_bond_orders": [0.46, 0.46, 0.46]}, {"donor": "OH", "B3LYP-D4_lengths_Å": [1.994, 2.019, 2.02], "ωB97M-V_bond_orders": [0.7, 0.65, 0.65]}], "ωB97M-V_charges_e": {"W": 1.8, "F, on average": -0.7, "OH, on average": -0.57}, "ωB97M-V_spin_on_the_centre": 1.82, "most_positive_proton": {"on": "O", "ωB97M-V_charge_e": 0.377, "B3LYP-D4_bond_length_Å": 0.97}, "ωB97M-V_levels_eV": {"highest filled": -6.475, "lowest empty": 0.995}, "ωB97M-V_dipole_D": 2.86, "ωB97M-V_SMD_solvation_energy_kJ_per_mol": -888.5, "B3LYP-D4_zero_point_energy_kJ_per_mol": 113.2, "symmetry_number": 2, "searched": {"relaxations by the learned potential": 704, "constitutions ranked by DFT": 18, "forms that DFT began to relax": 36}, "other_forms": [{"form": "[WOF₃(OH)]²⁻", "spin": "singlet", "shape": "square pyramidal", "donors": {"F": 3, "OH": 1, "O": 1}, "free_energy_above_it_with_no_outer_waters_kJ_per_mol": {"ωB97M-V": 66.3, "PBE0-D3(BJ)": 62.0, "r²SCAN-D4": 55.5, "LC-ωPBE-D3(BJ)": 94.0}}], "B3LYP-D4_harmonic_wavenumbers_cm⁻¹": "123 127 142 152 155 194 195 210 236 286 348 401 424 435 464 470 503 593 703 728 757 3752 3761 3761", "B3LYP-D4_atoms_Å": "W 0.000 0.000 0.000; F 0.414 -1.000 -1.745; F -1.960 -0.544 -0.169; F -0.393 1.006 1.746; O 0.248 -1.708 1.048; O 1.921 0.516 0.136; O -0.501 1.645 -1.059; H 0.444 -2.488 0.505; H 2.138 1.039 0.924; H -0.800 2.392 -0.517", "its_clusters_with_outer_waters": [{"hydrogen_bonds_given_to_the_outer_waters": 3, "hydrogen_bonds_taken_from_them": 10, "ωB97M-V_charge_on_them_e": -0.54, "B3LYP-D4_bonds_to_the_centre_Å": {"F": [2.038, 2.041, 2.092], "OH": [1.999, 2.001, 2.021]}, "ωB97M-V_chemical_potential_less_that_with_no_outer_waters_kJ_per_mol": -29.4}], "the_first_cluster's_B3LYP-D4_atoms_Å": "W 0.000 0.000 0.000; F 0.920 -0.854 -1.609; F -1.769 -0.904 -0.453; F -0.919 0.867 1.668; O 0.363 -1.638 1.127; O 1.759 0.848 0.427; O -0.639 1.529 -1.122; H 0.623 -2.459 0.649; H 1.788 1.313 1.284; H -1.078 2.253 -0.635; O 2.081 -1.323 3.143; H 1.933 -1.993 3.827; H 1.401 -1.501 2.432; O 3.661 -2.902 -0.793; H 3.762 -2.172 -0.125; H 4.414 -3.491 -0.640; O -0.017 -0.616 -4.114; H -0.121 0.367 -4.119; H 0.391 -0.779 -3.233; O -1.572 -1.526 3.072; H -0.881 -1.761 2.407; H -1.679 -0.576 2.892; O 3.837 -0.872 1.002; H 3.455 -1.185 1.848; H 3.147 -0.237 0.691; O 3.424 1.733 -1.511; H 2.795 1.429 -0.805; H 3.915 0.938 -1.764; O -1.919 3.243 0.912; H -1.309 3.938 1.200; H -1.580 2.421 1.332; O 1.198 -3.941 -0.228; H 1.304 -4.680 0.389; H 2.121 -3.642 -0.432; O 1.221 1.355 3.343; H 0.370 1.245 2.874; H 1.566 0.437 3.405; O -0.282 2.105 -3.728; H 0.641 2.447 -3.758; H -0.441 1.922 -2.763; O -2.508 -1.358 -3.031; H -2.281 -1.210 -2.087; H -1.679 -1.118 -3.504; O 2.371 2.942 -3.720; H 2.476 3.894 -3.573; H 2.744 2.516 -2.906"}], "run_times": ["a search by a learned potential (OrbMol-v2, with a cheap continuum), with single points and forces by B3LYP-D4 in C-PCM water in PySCF, 3 runs (10 to 13 atoms): 151 to 175 s each on 8 vCPUs (AMD EPYC, Intel Xeon).", "relaxation of the likeliest forms by B3LYP-D4 in C-PCM water, in PySCF, 4 runs (10 atoms): 394 to 828 s each on 8 vCPUs (AMD EPYC, Intel Xeon).", "a search by a learned potential (OrbMol-v2, with a cheap continuum and a closed-shell stand-in for the centre), with single points and forces by B3LYP-D4 in C-PCM water in PySCF, 3 runs (10 to 13 atoms): 119 to 208 s each on 8 vCPUs (AMD EPYC, Intel Xeon).", "a search by a learned potential (OrbMol-v2, with a cheap continuum), with single points by B3LYP-D4 in C-PCM water in PySCF (3 atoms): 18 s on 8 vCPUs (AMD EPYC).", "relaxation of the likeliest forms by B3LYP-D4 in C-PCM water, in PySCF, 3 runs (3 to 10 atoms): 17 to 428 s each on 4 vCPUs (AMD EPYC, Intel Xeon).", "vibrations by B3LYP-D4 in C-PCM water, in PySCF, 4 runs (2 to 7 atoms): 5 to 173 s each on 4 vCPUs (AMD EPYC, Intel Xeon).", "def2-TZVPD single points in PySCF, in four functionals in SMD water, and in ωB97M-V also in C-PCM and a vacuum, 14 runs (2 to 10 atoms): 5 to 383 s each on 4 vCPUs (AMD EPYC, Intel Xeon).", "vibrations by B3LYP-D4 in C-PCM water, in PySCF, 2 runs (10 atoms): 88 to 122 s each on 16 vCPUs (AMD EPYC).", "a search of outer waters by a learned potential (OrbMol-v2, with a cheap continuum), 2 runs (46 atoms): 423 to 704 s each on 32 vCPUs (AMD EPYC, Intel Xeon).", "relaxation with outer waters by B3LYP-D4 in C-PCM water, in PySCF, 4 runs (46 atoms): 936 to 2,132 s each on 16 vCPUs (Intel Xeon).", "a search of outer waters by a learned potential (OrbMol-v2, with a cheap continuum), with a closed-shell stand-in for the centre, 2 runs (46 atoms): 600 to 842 s each on 32 vCPUs (Intel Xeon).", "vibrations with outer waters by B3LYP-D4 in C-PCM water, in PySCF, 4 runs (46 atoms): 1,592 to 1,892 s each on 32 vCPUs (AMD EPYC, Intel Xeon).", "def2-TZVPD single points in PySCF, in three functionals in SMD water, 2 runs (46 atoms): 1,270 to 1,322 s each on 16 vCPUs (Intel Xeon).", "relaxation by B3LYP-D4 in C-PCM water, in PySCF (2 atoms): 17 s on 4 vCPUs (AMD EPYC)."]}